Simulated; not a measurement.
{"formula": "Sr2Mg3In", "space_group": "R-3m", "property": "electric field gradients and quadrupole couplings", "method": {"name": "r²SCAN", "program": "dft", "known_error": "In our tests on 74 crystals, 83 quadrupole couplings of various elements lay typically 10% from the measured ones, and within 25% four times in five, though small ones can be far off."}, "notes": ["The gradients are for atoms at rest. Vzz is the tensor's principal value of largest size. A coupling is the size of eQVzz/h, for the isotope's tabulated quadrupole moment Q (Stone, IAEA, INDC(NDS)-0833, 2021).", "Spin–orbit coupling is left out, which can move the gradients at and beside In. In our tests it moved some heavy elements' by next to nothing, and Bi's in Bi₂Se₃ by over half."], "caution": "Some of these results are doubtful; see the notes after them.", "values": {"sites": {"Sr": {"Vzz_1e21_V_per_m2": -1.74, "asymmetry": 0.0, "isotope": "87Sr", "quadrupole_coupling_size_MHz": 12.8, "highest_NQR_line_MHz": 2.14}, "Mg": {"Vzz_1e21_V_per_m2": -0.28, "asymmetry": 0.48, "isotope": "25Mg", "quadrupole_coupling_size_MHz": 1.33, "highest_NQR_line_MHz": 0.383}, "In": {"Vzz_1e21_V_per_m2": 5.71, "asymmetry": 0.0, "Vzz_axis": "along c", "isotope": "115In", "quadrupole_coupling_size_MHz": 107, "highest_NQR_line_MHz": 17.8}}}, "structure": {"cell": {"a": 6.304, "c": 15.748}, "sites": [["Sr", "6c", 0, 0, 0.3731], ["Mg", "9d", 0.5, 0, 0.5], ["In", "3a", 0, 0, 0]], "relaxed_in": "r²SCAN", "starting_structure": "a calculated one from the Alexandria database"}, "ground_state": {"method": "r²SCAN", "program": "dft", "energy_above_hull_meV_per_atom": 16, "magnetic_order": "none"}, "notes_on_the_results": {"notes": ["By Löwdin's projections, In's p orbital along the axis of Vzz holds 1.01 electrons, and the two across it 1.03 each on average. These counts move charge from anions to cations, so they compare only between sites with like neighbours, and to about 0.03 electron. In our tests an imbalance of under 0.2 electron followed the gradient poorly.", "At Sr and Mg, a coarser mesh of k-points may change the gradient by up to a quarter, or by 0.04 × 10²¹ V/m² where it is small."]}, "run_times": {"this_property": ["r²SCAN single point with electric field gradients (6 atoms, 13×13×13 k-mesh): 10 s on 16 vCPUs (AMD EPYC).", "r²SCAN single point with electric field gradients (6 atoms, 10×10×10 k-mesh): 14 s on 4 vCPUs (AMD EPYC).", "r²SCAN single point (6 atoms, 8×8×8 k-mesh): 12 s on 4 vCPUs (AMD EPYC).", "Together these used 4.4 vCPU-minutes."]}}